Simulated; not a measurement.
{"formula": "SmFeO3", "space_group": "Pnma", "property": "relaxed structure and ground state", "method": {"name": "rev-vdW-DF2", "program": "VASP 6.6.1", "in_general": "The crystal is relaxed with density functional theory in VASP, a plane-wave PAW code, using rev-vdW-DF2, a nonlocal van der Waals functional, with spin. DFT starts from a learned potential's guess (PET-MAD or PET-OMat) where that lies near the starting structure, and from the starting structure too where the guess goes far. A few collinear magnetic orders are tried wherever a moment survives, and the relaxation keeps the starting symmetry unless such an order lowers it. All this is at 0 K, for perfectly ordered crystals, without zero-point energy, spin–orbit coupling or a Hubbard U. VASP gives the energies, forces and stresses, and our own optimiser moves the atoms and the cell, with the stress corrected for the finite cutoff.", "caveats": ["Sm's empty 4f level may really lie below the conduction band, and narrow the gap.", "Holding 4f in the core can leave false steps in formation energy against La and Lu, which keep it in the valence. We haven't measured them in rev-vdW-DF2. A frozen 4f shell overstates the lanthanides' contraction. In our r²SCAN tests against measured cells, insulators' volumes were typically 2% too large with Pr or Nd and 1 to 2% too small with Dy to Tm, against 0.5% too large with Y, La or Lu.", "This functional's exchange is a GGA's, which makes a magnetic insulator's gap far too narrow, or closes it. In our test rev-vdW-DF2 gave NiCl₂ 1.0 eV, where HSE06 gave 4.2.", "Our PAW files hold the 4f electrons of Sm in the core, as those of a trivalent ion, so its 4f moments and levels are left out unless a method treats that shell by name."]}, "notes": ["Sm is calculated as trivalent, with its 4f electrons held in the core, so their moment and levels are left out.", "This functional's exchange is a GGA's, which makes a magnetic insulator's gap far too narrow, or closes it. In our test rev-vdW-DF2 gave NiCl₂ 1.0 eV, where HSE06 gave 4.2."], "structure": {"cell": {"a": 5.666, "b": 7.662, "c": 5.354}, "sites": [["Sm", "4c", 0.0664, 0.25, 0.5169], ["Fe", "4a", 0, 0, 0], ["O", "4c", 0.4704, 0.25, 0.4027], ["O", "8d", 0.1987, 0.5506, 0.3023]], "relaxed_in": "rev-vdW-DF2", "starting_structure": "a measured one from the Crystallography Open Database", "before_relaxation": {"space_group": "Pnma", "cell": {"a": 5.592, "b": 7.706, "c": 5.398}, "sites": [["Sm", "4c", 0.0555, 0.25, 0.5147], ["Fe", "4a", 0, 0, 0], ["O", "4c", 0.474, 0.25, 0.408], ["O", "8d", 0.199, 0.545, 0.303]]}}, "values": {"volume_Å3_per_atom": 11.62, "density_g_per_cm3": 7.26, "formation_energy_eV_per_atom": -2.569, "band_gap_eV": 0.5, "least_direct_gap_eV": 0.5, "magnetic_order_without_4f_moments": "antiferromagnetic", "net_spin_moment_without_4f_moments_μB_per_formula_unit": 0.0, "largest_atomic_spin_moment_without_4f_moments_μB": 3.5}, "measured": ["Measured at an unlisted temperature: a = 5.592 Å, b = 7.706 Å and c = 5.398 Å (Sangaletti et al., Journal of the European Ceramic Society 21, 719, 2001; COD 1526441). The relaxed volume is 0.1% smaller. In the measured cell, the relaxed fractional coordinates put every atom within 0.07 Å of its measured place."], "notes_on_the_results": {"notes": ["Relaxed SmFeO₃: space group Pnma, 20 atoms in the primitive cell, 11.62 Å³ per atom, 7.26 g/cm³", "Neighbours: Sm has 8 O at 2.31 to 2.68 Å [1 more O at 3.15 Å]. Fe has 6 O (2 at 1.99, 2 at 2.01 and 2 at 2.05 Å) [FeO₆ octahedron]. O1 has 2 Fe at 1.99 Å (148° apart) and 2 Sm at 2.31 and 2.37 Å. O2 has 2 Fe at 2.01 and 2.05 Å (148° apart) and 3 Sm (1 at 2.35, 1 at 2.54 and 1 at 2.68 Å). The shortest Sm–Fe distance is 3.12 Å, Sm–Sm 3.78 Å and Fe–Fe 3.83 Å.", "Formation energy: −2.569 eV per atom, from rhombohedral Sm (space group R-3m), ferromagnetic bcc Fe (space group Im-3m) and O₂ molecules.", "Holding 4f in the core can leave false steps in formation energy against La and Lu, which keep it in the valence. We haven't measured them in rev-vdW-DF2. A frozen 4f shell overstates the lanthanides' contraction. In our r²SCAN tests against measured cells, insulators' volumes were typically 2% too large with Pr or Nd and 1 to 2% too small with Dy to Tm, against 0.5% too large with Y, La or Lu. Sm's empty 4f level may really lie below the conduction band, and narrow the gap.", "Magnetism: antiferromagnetic, with no net moment. Spins are opposed in all of the Fe–Fe pairs at 3.83 Å and in all at 3.90 Å. The spins form alternating (110) layers, 2.3 Å apart. The pairs that O bridges at over 140° are Fe–O–Fe at 3.83 Å (148°) and 3.90 Å (148°), all opposed. The moments within atomic spheres, whose radii are about 0.4 of each atom's shortest bond and so grow with it, are Fe ±3.50 μB. Sm's 4f moment is left out, since its 4f electrons are held in the core.", "This is the lowest state found from 31 collinear starts. On one structure close to the final one, rougher runs with fewer k-points give the states these energies in meV per Fe, by the share of Fe–Fe pairs that are opposed: this order (all at 3.83 Å and all at 3.90 Å), −170; none at 3.83 Å and all at 3.90 Å, −79; half at 3.83 Å and half at 3.90 Å, −29; none at 3.83 Å and half at 3.90 Å, −25; parallel, 0. With each relaxed and with the full k-points, this state lies 108 meV per Fe below parallel spins. The list leaves out further states, from −15.1 up. In the list, the states at −79, −29, −25 and 0 are metals.", "Band gap (rev-vdW-DF2): 0.50 eV, direct, at the zone-boundary point k = (0, 0.5, 0.5). Here k is in the reciprocal axes of the conventional cell."]}, "run_times": {"this_calculation": ["VASP, rev-vdW-DF2 single point, 39 runs: from 99 s (20 atoms, 24 k-points, spin-polarised, light settings) to 55 min (80 atoms, 16 k-points, spin-polarised, light settings) on 32 vCPUs, summing to 4.8 h.", "The learned potential PET-OMat, finite-difference Hessian to precondition DFT's relaxation, 7 runs: from 9 s (20 atoms) to 16 s (40 atoms) on 4 vCPUs (AMD EPYC), summing to 94 s.", "VASP, rev-vdW-DF2 relaxation, 7 runs (spin-polarised): from 9.7 min (20 atoms, 54 k-points, 4 steps) to 4.8 h (20 atoms, 96 k-points, 15 steps) on 32 vCPUs, summing to 7.9 h.", "VASP, rev-vdW-DF2 single point with band energies (20 atoms, 96 k-points, bands at 171 k-points, spin-polarised): 17 min on 32 vCPUs (AMD EPYC).", "Together these used 415 vCPU-hours."]}}